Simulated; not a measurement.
{"fragment": "CH3", "formula": "CH3", "covered_by": "CH2CHCHCH2*, 2 in the cell, or 2.0 a nm²", "face": "Ru(0001)", "about": "Part of a network of reactions for the thermal atomic layer deposition of Ru on itself. The slab was cut from the crystal at rev-vdW-DF2's lattice (a = 2.711, c = 4.276 Å), and is 6.4 Å thick, with its lowest 50% of atoms held. In rev-vdW-DF2's tests of this slab with Cl, CO and an adatom, a finer k-mesh than the energies' moved an energy of adsorption by up to 0.01 eV (0.5%), a wider cell (where the site was the same) by 0.01 eV (0.6%), and more held layers by 0.07 eV (3.3%), where the percentages are of those energies' mean size.", "method": "Plane-wave PAW DFT in our DFT code. rev-vdW-DF2 made the structures and vibrations, from starts that learned potentials proposed, and r²SCAN+rVV10, optB88-vdW and RPBE are single points on those structures. optB88-vdW is close kin to rev-vdW-DF2, so their agreement shows little. RPBE has no dispersion, so it binds large fragments too weakly, to the slab and to each other. A star marks what is adsorbed. Energies are electronic, with no zero-point energy unless they say so. PET-MAD ran with D3 dispersion. The slab is Ru64, with its lowest 32 atoms held, in a cell of 1.02 nm² by 22.5 Å, with a dipole correction. Its k-mesh is 2×2 shifted for structures and 3×3 shifted for energies, which are extrapolated from a Gaussian smearing of 0.2 eV. Each energy had a search for lower electronic states. rev-vdW-DF2's also tested for a magnet, and the other methods have spin only where it found one. In a bond or a structure the slab's atoms are marked (s) and the layer's (l), and z is from the slab's highest atom under the layer alone. Atoms count as bonded within 1.22 times the sum of their covalent radii plus 0.1 Å, and hollows of different stacking aren't told apart. Wavenumbers are with the slab held still, so by the reduced mass the stretch of a bond to one of its atoms is too low, by up to about half where that atom is much the lighter. The layer is held still too, so the stretch of a heavy atom's bond to one of its light atoms can be several times too low. The layer's copies are spectators, and whatever the equation names is added to them. Every structure has that same count, which stay whole on the slab but are arranged anew, and its energy is taken against the layer alone, as its own search arranged it, which needn't be the lowest way. What is added can squeeze the spectators into the rest of a small cell, which can cost more than on a wide face at this coverage. Only a metal atom that is added, bare or in a complex, may bond to spectators, and not if one of its ligands is their like. Any other bond to one counts as another species, and so as another step. Whether such a layer would form, or last at a process's temperature, isn't tested here.", "the_layer_alone_in_rev-vdW-DF2": {"copies_by_their_bonds": {"C to 1 Ru (×2); C to 2 Ru; C to 3 Ru": 2}}, "known_errors": ["Against 9 binding energies of H, O and small molecules on Ru, Rh and Ir, derived from measurements, the mean absolute error was 0.33 eV (29% of the mean size) in rev-vdW-DF2, 0.49 (43%) in r²SCAN+rVV10, 0.33 (29%) in optB88-vdW and 0.29 (25%) in RPBE. In rev-vdW-DF2, all of them were too strong. RPBE's error is mostly that of NH₃ and two alkanes, which it binds too weakly or not at all. In rev-vdW-DF2, 7 differences between them of over 0.2 eV (0.61 on average) were 25% off, and 100% had the right sign. So rev-vdW-DF2 missed our pass mark (0.2 eV and 25%, with differences under 50% off and 85% right in sign). Trends between faces are barely tested. No measured case had a halogen, a precursor or a large ligand, or was on Mo or a compound.", "That check is of clean faces. Among spectators only two values were checked, water's binding among O on Ru and CO's barrier to burning among O on Rh (with 0.44 of a layer, against the measured 0.5), and the mean absolute error was 0.18 eV (20% of the mean size) in rev-vdW-DF2, 0.33 (37%) in r²SCAN+rVV10, 0.18 (21%) in optB88-vdW and 0.27 (30%) in RPBE. These are too few for a pass.", "A lower arrangement may exist. A fragment that is no step's reactant has seldom had such a start.", "Of 161 random states and tops on covered faces, a search twice as long from another seed found one lower by over 0.1 eV for 29 (18%), by 1.12 eV at most, and only a higher one for 25. It found one for 1 of the 2 that had none.", "In 14 random cases with no spin in the narrower cells, VASP's r²SCAN+rVV10 gave the saddles' heights over their two ends within 0.008 eV of this program's on average (1.0% of their mean size), and 0.04 eV at worst."], "search": "The learned potential PET-MAD relaxed 72 starts, and then 32 changes to the lowest. Some were set aside, as a spectator broke up (7 starts); it bonded to a spectator (6 starts). Another learned potential relaxed the lowest again. DFT relaxed 5 of the proposed structures.", "reaction": "CH3(g) → CH3*", "its_energy_eV": {"covered": {"rev-vdW-DF2": -2.27, "r²SCAN+rVV10": -2.22, "optB88-vdW": -2.15, "RPBE": -1.47, "range": "0.80 eV, 39% of their mean size (0.12 eV without RPBE)", "signs": "agree"}, "clean": {"rev-vdW-DF2": -2.48, "r²SCAN+rVV10": -2.46, "optB88-vdW": -2.33, "RPBE": -1.78}}, "rise_from_the_clean_face_eV": {"rev-vdW-DF2": 0.22, "r²SCAN+rVV10": 0.25, "optB88-vdW": 0.19, "RPBE": 0.31, "range": "0.12 eV, 49% of their mean size (0.06 eV without RPBE)", "signs": "agree"}, "in_rev-vdW-DF2": {"bonded": "C to 3 Ru", "bonded_on_the_clean_face": "C to 3 Ru", "bonds_to_the_slab_Å": {"C1–Ru(s)": [2.25, 2.32, 2.32]}, "own_bonds_Å": {"C1–H2": 1.12, "C1–H3": 1.12, "C1–H4": 1.12}, "bader_charge_e": -0.33, "bader_charges_e": {"C1": -0.39, "H2": 0.02, "H3": 0.02, "H4": 0.02}, "work_function_eV": {"the_layer_alone": 3.98, "with_it": 3.85}, "wavenumbers_cm-1": "205 237 351 357 464 521 1134 1283 1301 2691 2741 2776", "to_the_nearest_spectators_Å": ["H2–H(l) 2.05", "H3–H(l) 2.64"], "structure_Å": "C1 0.00 0.00 1.66; H2 -0.90 -0.54 2.07; H3 0.89 -0.50 2.13; H4 -0.03 1.04 2.08; Ru(s) -1.39 -0.74 -0.04; Ru(s) -0.04 1.59 -0.02; Ru(s) 1.27 -0.72 -0.05; H(l) -2.25 0.90 2.62; H(l) 2.71 -2.33 2.67"}, "run_times": ["a search for a fragment's layers with the learned potential PET-MAD (124 atoms): 1,649 s on 16 vCPUs (AMD EPYC).", "anneals by molecular dynamics, and relaxations with a learned potential, and not DFT (84 atoms): 85 s on one shared H100.", "relaxations with a learned potential, and not DFT, 2 runs (84 to 88 atoms): 1 to 6 s each on one shared H100.", "rev-vdW-DF2 relaxation of a slab in our DFT code, 9 runs (84 to 88 atoms): 66 to 471 s each on 16 vCPUs (AMD EPYC, Intel Xeon).", "rev-vdW-DF2 single point on a slab in our DFT code, with a search for lower electronic states, 4 runs (84 to 88 atoms): 41 to 842 s each on 16 vCPUs (AMD EPYC, Intel Xeon).", "a search for a fragment's poses with the learned potential PET-MAD (68 atoms): 67 s on 16 vCPUs (AMD EPYC).", "a search for a fragment's poses among spectators with the learned potential PET-MAD (88 atoms): 203 s on 16 vCPUs (Intel Xeon).", "r²SCAN+rVV10 single point on a slab in our DFT code, with a search for lower electronic states, 2 runs (84 to 88 atoms): 204 to 284 s each on 16 vCPUs (AMD EPYC, Intel Xeon).", "optB88-vdW single point on a slab in our DFT code, with a search for lower electronic states, 2 runs (84 to 88 atoms): 58 to 76 s each on 16 vCPUs (AMD EPYC).", "RPBE single point on a slab in our DFT code, with a search for lower electronic states, 2 runs (84 to 88 atoms): 71 to 72 s each on 16 vCPUs (Intel Xeon).", "rev-vdW-DF2 force constants of an adsorbate by finite differences in our DFT code (88 atoms): 369 s on 16 vCPUs (Intel Xeon)."]}